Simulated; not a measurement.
{"formula": "K5NpO6", "space_group": "C2/m", "property": "refractive index and optical absorption", "method": {"name": "r²SCAN with spin–orbit coupling, by independent particles, with the shift that would give HSE06's gap without the coupling, and without excitons, local fields or phonons", "program": "dft", "known_error": "In our tests it missed 15 measured gaps of compounds of Tl, Pb or Bi by 0.4 eV on average, mostly too low, and eight refractive indices were 4% too high."}, "notes": ["Each transition is smeared by 0.1 eV, which limits how well an onset is placed.", "The remaining notes are on the crystal's structure and ground state.", "Where empty 5f levels set the gap, that in r²SCAN can be far narrower than a hybrid functional's, and we haven't tested it against measurement.", "With spin–orbit coupling a gap in r²SCAN is usually too narrow, so it needn't be nearer the real one than the gap without."], "caution": "Some of these results are doubtful; see the notes after them.", "values": {"refractive_index_at_long_wavelengths": 1.78, "electronic_permittivity": 3.18, "refractive_index_at_589_nm": 1.83, "refractive_index_at_589_nm_by_polarisation": {"at 12° from a": 1.82, "along b": 1.83, "at 33° from c": 1.84}, "birefringence_at_long_wavelengths": 0.013, "birefringence_at_589_nm": 0.016, "abbe_number": 21, "onset_of_direct_absorption_at_1_per_μm_eV": 3.44, "onset_above_band_gap_eV": 0.43, "onset_of_direct_absorption_at_10_per_μm_eV": 4.63, "direct_absorption_at_589_nm_per_μm": 0, "efficiency_of_an_ideal_solar_cell_0.5_μm_thick_by_direct_absorption_percent": 2.1}, "structure": {"cell": {"a": 6.505, "b": 11.114, "c": 6.352, "beta": 110.52}, "sites": [["K", "2a", 0, 0, 0], ["K", "4g", 0, 0.3294, 0], ["K", "4h", 0, 0.1659, 0.5], ["Np", "2d", 0, 0.5, 0.5], ["O", "4i", 0.3132, 0, 0.6952], ["O", "8j", 0.1953, 0.3707, 0.7014]], "relaxed_in": "r²SCAN", "starting_structure": "a calculated one from the Alexandria database"}, "ground_state": {"method": "r²SCAN", "program": "dft", "energy_above_hull_meV_per_atom": 0, "magnetic_order": "none"}, "notes_on_the_results": {"notes": ["Every transition is moved up by 1.75 eV, which without the coupling would make the least direct gap 3.37 eV, as in HSE06. The coupling narrows r²SCAN's least direct gap by 0.34 eV, to 1.29 eV, which the shift makes 3.04 eV. It narrows r²SCAN's band gap by 0.33 eV, and the same change turns the 3.35 eV in HSE06 into 3.02 eV.", "Direct absorption that is under 1 per μm, but can still matter in a thick piece, begins at the least direct gap of 3.04 eV.", "The polarisations' onsets lie close together: their spread, from where one reaches 1 per μm to where all do, is 0.03 eV.", "Up to 10 eV, the mean ε₂, smoothed by 0.1 eV, has 5 peaks, of which the lowest in energy and the most prominent are 0.62 at 3.6 eV, 4.9 at 4.8 eV, 4.7 at 7.6 eV and 5.0 at 8.7 eV.", "Sunlight (AM1.5G) offers 1.8 mA/cm² above the band gap of 3.02 eV, of which a film 500 nm thick on a mirror, with no reflection at its front, absorbs 0.8. With only the radiative loss of a perfect absorber with that gap, a film's efficiency would be 2.1%. That is as uncertain as the absorption near the edge.", "Without the coupling, by the same functional and shift, absorption would reach 1 per μm at 4.33 eV, which is 0.98 eV above its band gap of 3.35 eV; the index at 589 nm would be 1.84; the Abbe number would be 22.9; a film's efficiency would be 0.4%.", "With an empty 5f shell, the real absorption can begin far under HSE06's gap. UO₃'s begins about 1 eV under it (Wei et al., Chem. Sci. 16, 6744, 2025), and uranyl salts absorb from 2.5 eV (Skrodzki et al., Sci. Rep. 8, 11629, 2018), though our HSE06 gives UO₂F₂ a gap of 5.0 eV. The shift exceeds the unshifted direct gap with the coupling, so the strength of the absorption near the edge is uncertain. r²SCAN misplaces the f levels of Np, so the transitions from or to them are unreliable."]}, "run_times": {"this_property": ["r²SCAN single point (12 atoms, 40 k-points): 7 s on 4 vCPUs (AMD EPYC).", "HSE06 single point with band energies (12 atoms, 40 k-points, bands at 3 k-points): 5.4 min on 16 vCPUs (AMD EPYC).", "r²SCAN+SOC single point with band energies (12 atoms, 40 k-points, with a search for the band edges over many further k-points): 1.9 min on 16 vCPUs (AMD EPYC).", "r²SCAN+SOC single point with independent-particle optics (12 atoms, 80 k-points, 2,160-point k-mesh for the optics, 112 empty bands): 18 min on 32 vCPUs (AMD EPYC).", "r²SCAN single point with independent-particle optics (12 atoms, 80 k-points, 2,160-point k-mesh for the optics, 56 empty bands): 1.9 min on 16 vCPUs (AMD EPYC).", "r²SCAN single point with independent-particle optics (12 atoms, 100 k-points, 56 empty bands, k·p interpolation between the k-points): 5.0 min on 4 vCPUs (AMD EPYC).", "Together these used 12 vCPU-hours."]}}